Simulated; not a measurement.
{"formula": "Pt4B", "space_group": "P4/nmm", "property": "relaxed structure and formation energy", "method": {"name": "r²SCAN", "program": "our DFT code", "known_error": "On alloys and other crystals with few anions or none in our tests, it missed measured formation enthalpies by 0.05 eV per atom and volumes by 1.5% on average. Its competing phases and elements may have used one too. Put on one zero, their energies agreed within 0.13 meV per atom in nine of ten, but about one magnetic run in fifty ended in another state."}, "notes": ["A learned potential took the relaxation's first steps, and DFT finished it. No distortion of lower symmetry was looked for, except any that an order of spins or orbitals brings, so the crystal may be unstable against one.", "The values with spin–orbit coupling rest on a further run, with no atom moved. All the others leave it out. In our tests on six compounds, our DFT code and VASP differed by 0.01 eV per atom on average in the coupling's effect on the formation energy.", "The hull is built from a list of measured and predicted phases of these elements, in the same method. Most of those were relaxed by a learned potential and then loosely by DFT, which in a few left the potential's cell as it was.", "In our tests the cohesive energies of 22 transition metals missed by 0.4 eV per atom on average, and a compound carries its elements' errors in proportion.", "The states at the Fermi level are averaged over about 0.1 eV.", "A label such as Pt1 counts that element's sites, in the structure's order.", "The formation energy is relative to fcc Pt and α-rhombohedral B."], "values": {"formation_energy_eV_per_atom": -0.13, "energy_above_hull_meV_per_atom": 61, "cohesive_energy_eV_per_atom": 5.91, "band_gap_eV": 0.0, "states_at_fermi_level_per_eV_per_atom": 0.54, "unenhanced_sommerfeld_coefficient_mJ_per_K2_per_mol_of_atoms": 1.27, "density_g_per_cm3": 18.87, "volume_Å3_per_atom": 13.92, "magnetic_order": "none", "formation_energy_with_spin_orbit_eV_per_atom": -0.108, "band_gap_with_spin_orbit_eV": 0.0, "states_at_fermi_level_with_spin_orbit_per_eV_per_atom": 0.55, "dimensions_of_bonding": 3, "is_polar": false, "nearest_neighbours_Å": {"Pt–B": 2.29, "Pt–Pt": 2.65}, "neighbours": {"Pt1": "4 B at 2.35 Å and 6 Pt (2 at 2.65 and 4 at 2.70 Å) [PtB₄ tetrahedron]", "Pt2": "12 Pt (4 at 2.70, 4 at 2.83 and 4 at 2.89 Å) [cuboctahedron]", "Pt3": "2 B at 2.29 Å (113° apart) and 9 Pt at 2.65 to 2.89 Å", "B": "8 Pt (4 at 2.29 and 4 at 2.35 Å) [BPt₈ cube]"}, "lowest_mixture_of_other_formulas": [{"formula": "Pt3B", "space_group": "P222_1", "share_of_atoms": 0.8, "formation_energy_eV_per_atom": -0.238, "structure_is_by_analogy": true}, {"formula": "Pt", "share_of_atoms": 0.2}], "energy_above_that_mixture_meV_per_atom": 61}, "structure": {"origin_choice": 2, "cell": {"a": 3.815, "c": 9.567}, "sites": [["Pt", "2a", 0.75, 0.25, 0], ["Pt", "2c", 0.25, 0.25, 0.4953], ["Pt", "4f", 0.75, 0.25, 0.2774], ["B", "2c", 0.25, 0.25, 0.1442]], "relaxed_in": "r²SCAN", "before_relaxation": {"source": "a calculated one from the Open Quantum Materials Database", "space_group": "P4/nmm", "origin_choice": 2, "cell": {"a": 3.842, "c": 9.627}, "sites": [["Pt", "2a", 0.75, 0.25, 0], ["Pt", "2c", 0.25, 0.25, 0.4961], ["Pt", "4f", 0.75, 0.25, 0.2775], ["B", "2c", 0.25, 0.25, 0.1438]]}}, "repeats": [{"of": "relaxation and ground state", "report": ["VASP relaxed Pt₄B again in r²SCAN, from our DFT code's structure but with its own starting spins, with VASP's own PAW files and energies of the elements. Our DFT code's values are in brackets.", "It has space group P4/nmm, with a = 3.816 Å (3.815 Å), c = 9.553 Å (9.567 Å), and no atom shifted by more than 0.008 Å within the cell.", "Formation energy: −0.132 eV per atom (−0.130).", "Volume: 13.91 Å³ per atom (13.92).", "Gap: 0.00 eV (0.00)."], "run_times": {"this_calculation": ["The learned potential PET-OMat, finite-difference Hessian to precondition DFT's relaxation (10 atoms): 10 s on 4 vCPUs (AMD EPYC)."]}}], "notes_on_the_results": {"notes": ["Another structure of this formula, one from our own calculations in space group Pmma, lies 44 meV per atom below the crystal. That structure has a formation energy of −0.174 eV per atom and 14.5 Å³ per atom, and is listed with 10 atoms in its primitive cell. On its own mesh of k-points, that structure's gap is zero in r²SCAN.", "The relaxed crystal is itself among the listed phases, one from OQMD.", "No lower state came from starting with parallel spins."]}, "run_times": {"relaxation_and_ground_state": ["The learned potential PET-MAD, first guess at the structure, which DFT may not use (10 atoms): 16 s on 4 vCPUs (AMD EPYC).", "Our DFT code, r²SCAN single point, 5 runs (10 atoms): from 12 s (72 k-points, spin-polarised) to 20 s (648 k-points) on 4 vCPUs (AMD EPYC), summing to 78 s.", "Our DFT code, r²SCAN relaxation (10 atoms, 256 k-points, 7 steps): 22 s on 4 vCPUs (AMD EPYC).", "Our DFT code, r²SCAN relaxation (10 atoms, 648 k-points, 5 steps): 11 s on 16 vCPUs (AMD EPYC).", "Our DFT code, r²SCAN single point with band energies (10 atoms, 300 k-points, bands at 160 k-points): 8 s on 16 vCPUs (AMD EPYC).", "Our DFT code, r²SCAN single point with density of states (10 atoms, 128 k-points, 1,024-point k-mesh for the density of states): 17 s on 4 vCPUs (AMD EPYC).", "Our DFT code, r²SCAN+SOC single point with density of states (10 atoms, 128 k-points, 1,024-point k-mesh for the density of states): 17 s on 16 vCPUs (AMD EPYC).", "Together these used 18 vCPU-minutes."]}}